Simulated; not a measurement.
{"formula": "CaIn6Bi2", "space_group": "C2/m", "property": "plasma frequency and Fermi velocity", "method": {"name": "r²SCAN+rVV10", "program": "The DFT code and BoltzTraP2 26.3.1", "known_error": "In our tests on 28 metals, its plasma frequencies missed the measured ones by 13% in the median and were mostly too high, most of all in the magnets Fe and FeSn, at 1.7 and 2.6 times the measured."}, "notes": ["BoltzTraP2 interpolated the bands from 4839 irreducible k-points. The sums over the Fermi surface are at 300 K, without spin–orbit coupling. The plasma frequency is Drude's, unscreened. All electrons are taken to have one mean free path λ, which isn't calculated. Correlations that make electrons heavier are left out."], "caution": "The crystal's structure or ground state is in some doubt; see the notes after the results.", "values": {"plasma_frequency_eV": 4.82, "rms_fermi_velocity_1e5_m_per_s": 8.14, "resistivity_times_mean_free_path_1e-16_ohm_m2": 18.4, "lowest_plasma_frequency_eV": 4.43, "highest_plasma_frequency_eV": 5.17, "resistivity_times_mean_free_path_along_best_axis_1e-16_ohm_m2": 16.3, "resistivity_times_mean_free_path_along_worst_axis_1e-16_ohm_m2": 20.9}, "structure": {"cell": {"a": 13.482, "b": 4.573, "c": 8.339, "beta": 89.28}, "sites": [["Ca", "2a", 0, 0, 0], ["In", "4i", 0.1509, 0, 0.7008], ["In", "4i", 0.189, 0, 0.3549], ["In", "4i", 0.3199, 0, 0.0399], ["Bi", "4i", 0.4559, 0, 0.7167]], "relaxed_in": "r²SCAN+rVV10", "starting_structure": "a calculated one from the Alexandria database"}, "ground_state": {"method": "r²SCAN+rVV10", "program": "dft", "energy_above_hull_meV_per_atom": 65, "magnetic_order": "none"}, "notes_on_the_results": {"notes": ["The plasma frequency is 5.17 eV at 10° from c, 4.82 along b and 4.43 at 10° from the normal to the bc plane, with a root mean square of 4.82. On their own k-mesh, these sums have 0.38 states per eV and atom at the Fermi level.", "The resistivity times λ is 16.3 × 10⁻¹⁶ Ω m² at 11° from c, 18.6 along b and 20.9 at 11° from the normal to the bc plane, with a harmonic mean of 18.4.", "The remaining notes are on the crystal's structure and ground state.", "The crystal's relaxation moved far from the starting structure."]}, "run_times": {"this_property": ["r²SCAN+rVV10 single point with band energies, 10 runs (9 atoms, 162 k-points): from 10 s (bands at 599 k-points) to 95 s (bands at 2,419 k-points) on 16 vCPUs, summing to 5.5 min.", "BoltzTraP2, band interpolation and Boltzmann transport, 4 runs (9 atoms, 5 bands): from 6 s (85 irreducible k-points) to 18 s (1,667 irreducible k-points) on 4 vCPUs (Intel Xeon), summing to 43 s.", "BoltzTraP2, band interpolation and Boltzmann transport (9 atoms, 5 bands, 4,839 irreducible k-points): 87 s on 32 vCPUs (AMD EPYC).", "Together these used 2.3 vCPU-hours."]}}